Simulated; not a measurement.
{"formula": "SrIr2As2", "space_group": "I4/mmm", "property": "surface energy and work function", "of": {"face": "(1 0 1)", "termination": "As, with Ir at 0.44 Å beneath it as cut"}, "method": {"name": "r²SCAN on a slab", "program": "dft", "known_error": "In our r²SCAN tests, work functions were 0.2 eV too low on average and up to 0.7 (37 faces of 16 crystals), and five elements' mean surface energies within 21% of measurement; compounds' are untested."}, "notes": ["Those differ slightly, which adds to the error of any difference between the runs, and can by itself fail a check.", "The surface stress is rough: in our test on one face of a metal, it went from 0.8 to 1.9 N/m with the mesh and the thickness.", "The cut breaks 15.3 Sr–As (3.32 Å), 7.6 Ir–As (2.46 Å) and 7.6 Ir–Ir (2.87 Å) bonds per nm², for the two new faces together.", "The slab is bare and stoichiometric. A learned potential (PET-OMat) chose its cut and starting positions, from which r²SCAN relaxed it. A reconstruction may have been missed, and no other thickness was tried.", "The values leave out spin–orbit coupling."], "caution": "Some of these results are doubtful; see the notes after them.", "structure": {"cell": {"a": 4.056, "c": 12.282}, "sites": [["Sr", "2a", 0, 0, 0], ["Ir", "4d", 0, 0.5, 0.25], ["As", "4e", 0, 0, 0.3634]], "relaxed_in": "r²SCAN", "starting_structure": "a calculated one from the Materials Cloud three-dimensional crystals database, as copied in the data set Massive Atomic Diversity", "slab": {"atoms": 20, "thickness_A": 15.4, "surface_cell": {"a": 4.06, "b": 6.78, "gamma": 107.4}}}, "values": {"surface_energy_J_per_m2": 0.82, "work_function_eV": 4.0, "tensile_surface_stress_averaged_over_directions_N_per_m": -0.2, "outer_atoms_move_out_from_slab_middle_A": {"As": 0.1}}, "ground_state": {"method": "r²SCAN", "program": "dft", "energy_above_hull_meV_per_atom": 29, "magnetic_order": "none"}, "notes_on_the_results": {"notes": ["Relaxing moves As atoms by up to 1.4 Å, so the values are of a face that has rearranged, and may no longer end as it was cut.", "Another cut of this face, which the learned potential puts about as low or lower, wasn't calculated to the end or failed a check.", "The remaining notes are on the crystal's structure and ground state.", "The crystal lies 29 meV per atom above another structure of this formula, one built by analogy with a form of SrIr₂P₂, in space group P3_221."]}, "run_times": {"this_property": ["The learned potential PET-OMat, first guess at the structure, which DFT may not use (5 atoms): 11 s on 4 vCPUs (AMD EPYC).", "The learned potential PET-OMat, screening and relaxations of candidate slabs, 3 runs (at most 112 atoms): from 31 s (1 face) to 1.9 min (12 faces) on 16 vCPUs, summing to 3.9 min.", "r²SCAN relaxation in a fixed cell, 5 runs (cell with vacuum): from 19 s (15 atoms, 81 k-points, 4 steps) to 77 s (25 atoms, 45 k-points, 6 steps) on 16 vCPUs (AMD EPYC), summing to 4.8 min.", "r²SCAN single point, 6 runs: from 20 s (10 atoms, 1,100 k-points) to 81 s (40 atoms, 70 k-points, cell with vacuum) on 16 vCPUs (AMD EPYC), summing to 4.5 min.", "r²SCAN single point, 3 runs (5 atoms): from 36 s (2,156 k-points) to 72 s (2,254 k-points) on 4 vCPUs (AMD EPYC), summing to 2.9 min.", "r²SCAN single point (30 atoms, 100 k-points, cell with vacuum): 99 s on 16 vCPUs (AMD EPYC).", "Together these used 4.1 vCPU-hours.", "These runs were for 5 cuts of its faces together."]}}